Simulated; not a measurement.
{"formula": "Sr2Cu2Zn3", "space_group": "C2/m", "property": "optical response and colour of a metal", "method": {"name": "r²SCAN", "program": "dft", "known_error": "In our tests on 21 metals, its reflectance near 633 nm missed the measured one by 4 percentage points in the median, but by 19 to 28 in copper, TiN and AuAl₂, and in an earlier test by 38 in VN."}, "notes": ["The spectrum is that of independent particles, without local fields or spin–orbit coupling. The free electrons' damping isn't calculated, but taken as 0.1 eV. The transitions between bands are smeared by 0.1 eV, and their lifetimes, which would smooth peaks and dips, are left out.", "A reflectance is a flat surface's at normal incidence, and the colour is that of its mirror reflection in daylight. They and ε are means over polarisations. The film is free-standing and has that mean ε, and the sunlight is AM1.5G. The sphere is far smaller than the wavelength, and a value for a range is a mean over photon energy.", "r²SCAN puts the filled d bands of Cu too high, so any transitions from them begin too low, in a true metal by some tenths of an eV.", "The lowest plasmon is taken as the first energy at which ε₁ rises through zero with an ε₂ under 2, or under 5 if that zero is sharp. The strongest peak of energy loss can lie far higher. Over 8 eV ε₁ often grazes zero, so the plasmon can be many eV wide, and another zero could have counted. Its energy hasn't been tested against measurement."], "values": {"unscreened_plasma_energy_of_free_electrons_eV": 4.93, "least_unscreened_plasma_energy_over_polarisations_eV": 3.78, "polarisation_of_plasmon_and_onset": "in the direction in which the crystal conducts best", "lowest_plasmon_eV": 10.62, "interband_onset_eV": null, "reflectance_percent": {"450 nm": 52, "550 nm": 56, "633 nm": 63, "650 nm": 65}, "permittivity_at_633_nm": {"ε1": -8.5, "ε2": 9.8}, "interband_ε2": {"0.5 eV": 69, "0.75 eV": 48, "1 eV": 37, "1.25 eV": 22, "1.5 eV": 14, "2 eV": 9.3, "3 eV": 7.4, "5 eV": 3.8}, "plasmonic_quality_−ε1/ε2_at_633_nm": 0.87, "colour_CIELAB": {"L*": 80, "a*": 4, "b*": 4, "C*": 6}, "sunlight_absorbed_by_an_opaque_piece_percent": 33, "daylight_through_a_10_nm_film_percent": 40, "width_of_hyperbolic_range_eV": 0.0, "absorption_of_a_small_sphere_in_water_um2_per_um3": {"400 to 700 nm": 26, "700 to 1350 nm": 5.3}, "mean_interband_ε2_from_800_to_2500_nm": 35}, "structure": {"cell": {"a": 11.123, "b": 4.098, "c": 7.48, "beta": 120.49}, "sites": [["Sr", "4i", 0.3675, 0, 0.2404], ["Cu", "4i", 0.3746, 0, 0.8031], ["Zn", "2a", 0, 0, 0], ["Zn", "4i", 0.1607, 0, 0.4261]], "relaxed_in": "r²SCAN", "starting_structure": "a calculated one from the Alexandria database"}, "ground_state": {"method": "r²SCAN", "program": "dft", "energy_above_hull_meV_per_atom": 27, "magnetic_order": "none"}, "notes_on_the_results": {"notes": ["The free electrons' plasma energy is 4.93 eV (5.7 along b, 5.1 at 43° from c and 3.8 at 13° from a). The plasmon is given for light polarised in the direction in which the crystal conducts best. With the transitions between bands, the lowest plasmon lies at 10.62 eV, where that polarisation's ε₁ rises through zero and ε₂, with the free electrons' part, is 0.74.", "For light polarised in the direction in which the crystal conducts best, the ε₂ of the transitions between bands is already over 1 at 0.3 eV, the lowest energy that is looked at, so no onset is given. A clear window, in which it stays under 1 just above the plasmon, is looked for only where the plasmon lies under 5 eV.", "At 633 nm, by axis, ε is −14 + 9.7i along b, −8.3 + 9.5i nearly perpendicular to the ab plane and −3.0 + 10i at 4° from a. Depending on the polarisation, the reflectance runs from 50 to 76%, a contrast of 27 points by the unrounded values.", "The absorption of a small sphere of it in water has no strong, clear peak between 0.5 and 5 eV, but rises to 117 μm² per μm³ by 5 eV. The sphere's plasmon needs ε₁ near −3.5 and a small ε₂.", "From 2.82 eV to 3.96 eV, ε₁ is negative for one polarisation and positive for another. But to count as hyperbolic it has to be larger in size than ε₂ in both, and no such range is 0.05 eV wide. Within that stretch it comes nearest at 3.16 eV, where ε is −5.2 + 5.1i along b and 1.7 + 6.5i at 28° from c."]}, "run_times": {"this_property": ["r²SCAN single point with independent-particle optics (7 atoms, 450 k-points, 101 bands, k·p interpolation between the k-points): 1.8 min on 4 vCPUs (AMD EPYC)."]}}